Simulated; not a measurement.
{"material": "amorphous SiO₂/largely crystalline HfO₂ with an oxide layer of 50% In and 50% U", "family": "dipole layers between amorphous silica and largely crystalline hafnia", "design": {"dopant": "U", "codopant": "In", "share": 50}, "added_cations_1e14_per_cm2": {"In": 3.63, "U": 3.63}, "method": "Learned potentials made this structure. NEP89 quenched the two films, and PET-MAD relaxed them, and then, with every mass set to 25 u, melted the middle of the stack at 5000 K, held it at 3200 K for 4.5 ps, cooled it to 1400 K in 9 ps and then to 100 K, and relaxed it. r²SCAN at 500 eV (PAW, Γ point, dipole correction) then relaxed it for up to 12 steps, towards 0.12 eV/Å. Atoms tagged 0 stayed where the potentials put them, and those tagged 2 moved as one body. The undoped stacks' and crystalline oxides' values were calculated beforehand in the DFT code, with the same PAW files. A threshold shift is the vacuum step of a blank, which is the same stack with a layer of HfO₂, less this stack's.", "check_against_measurements": "This method missed its check: for six elements, differences between mean shifts were 0.32 V off, where 0.25 was allowed and predicting no change gives 0.44. That supports a large change's direction, and not its size. The other quantities are unchecked. No measured shift was compared for In. No measured shift was compared for U.", "limits": "There is no silicon channel, gate metal or fixed charge, and the layer was put at the interface by hand. The potentials have no explicit long-range electrostatics. PET-MAD's energies favour large dipoles more than r²SCAN's do, so it probably exaggerates differences between layers. The slab's free faces can set its gap. The melt's height is fixed by an assumed volume for each oxide, which the added thickness mostly repeats.", "note": "This is one small glass. Its step scatters from glass to glass by 0.6 to 1.2 V, depending on the layer, so only the mean of many is a prediction. A state's shares are as the DFT code divides it among the atoms, and another division would give other shares.", "zero_of_the_shifts": "The blank only adds HfO₂ to HfO₂, which should shift nothing, yet its vacuum step lies 0.26 ± 0.05 V from that of the stack with no layer, for an unknown cause. So the zero of these shifts is unsure by about that much, and those from the blank were mostly more negative than the measured ones. This layer's mean shift is negative from the blank and positive from the stack with no layer, so the calculation doesn't show which way it moves a threshold.", "threshold_shift_of_all_cells_V": {"mean": -0.14, "standard_error": 0.062, "cells": 125, "mean_from_the_stack_with_no_layer": 0.115}, "r2SCAN": {"vacuum_step_hafnia_less_silica_eV": -1.552, "slab_gap_eV": 1.385, "highest_filled_state_shares": {"O": 0.8, "Si": 0.01, "Hf": 0.02, "In": 0.01, "U": 0.16}, "lowest_empty_state_shares": {"O": 0.09, "Si": 0.0, "Hf": 0.0, "In": 0.0, "U": 0.9}, "threshold_shift_V": 0.584, "largest_force_left_eV_per_angstrom": 0.081, "dopants": {"In": {"effective_coordination_number": 4.66, "oxygen_bond_angstrom": 2.134, "share_of_its_oxygens_on_Si": 0.47, "share_of_its_oxygens_on_Hf": 0.59}, "U": {"effective_coordination_number": 3.87, "oxygen_bond_angstrom": 1.966, "share_of_its_oxygens_on_Si": 0.26, "share_of_its_oxygens_on_Hf": 0.42}}, "Si_O_Si_bridges": 41, "oxygens_on_one_Si": 14, "O_O_bonds": 0}, "structure_from_the_learned_potentials": {"cell_angstrom": [10.5, 10.5, 30.0], "elements": "O O O Si O O Si O O Si Si Si O O Si Si O Si O Si O Si Si Si O O Si O Si O O O Si Si O O Si O O Si O O Si O O O O O O O O O O Si O Si Si O O Si O O O O O O O O Si O O O O Hf Hf O O O O O O O O Hf Hf O O Hf O O O Hf O O O O Hf Hf O O O O Hf O Hf O O O Hf O Hf Hf O O O O O Hf Hf Hf O O O Hf Hf O O Hf O Hf O O O Hf O Hf O O O O Hf O Hf O O O O O In U O In O O O O U O O U O O O O U O O O In In", "tags": "01101111001111000100001000001101110101111011110100001100111001111000101021211221222121121211111111222211122221221211122112212211122222112112221111111111111111111111111111", "positions_angstrom": [[9.99, 1.163, 5.392], [6.886, 2.279, 13.44], [7.911, 4.263, 10.476], [6.334, 0.602, 7.182], [10.326, 8.261, 9.297], [7.451, 5.128, 12.942], [8.537, 5.023, 11.809], [0.621, 6.396, 12.95], [8.33, 4.993, 7.885], [7.31, 4.896, 9.149], [10.36, 1.757, 9.297], [5.644, 7.565, 9.824], [8.776, 9.89, 10.525], [0.483, 2.827, 10.321], [10.016, 8.405, 7.773], [2.273, 7.023, 7.002], [2.165, 5.665, 6.104], [8.628, 3.925, 17.4], [5.89, 4.426, 8.468], [10.462, 2.546, 6.181], [2.137, 4.033, 8.173], [7.879, 7.685, 5.959], [6.382, 9.864, 11.775], [8.198, 4.75, 6.268], [9.816, 9.944, 7.272], [5.176, 10.099, 6.63], [4.969, 8.501, 6.852], [7.59, 0.715, 6.164], [0.298, 2.936, 11.952], [6.756, 6.427, 9.548], [8.616, 7.689, 7.396], [7.544, 9.692, 12.931], [3.203, 4.118, 12.018], [0.219, 6.839, 11.443], [2.608, 6.528, 8.527], [9.144, 6.463, 11.298], [9.007, 10.452, 5.947], [6.741, 0.791, 11.047], [3.196, 4.483, 10.436], [7.803, 0.505, 9.848], [3.054, 8.0, 13.13], [3.49, 7.952, 6.408], [5.378, 2.797, 13.687], [8.291, 2.629, 16.554], [8.738, 1.746, 9.485], [5.593, 1.999, 17.598], [8.546, 9.016, 5.195], [9.965, 1.644, 12.522], [6.987, 0.029, 8.547], [0.841, 7.789, 7.051], [8.214, 6.169, 5.425], [1.482, 3.083, 5.82], [4.535, 7.09, 10.957], [4.189, 6.988, 12.56], [6.249, 7.796, 6.114], [5.566, 3.624, 7.069], [2.19, 5.204, 9.387], [3.185, 7.069, 16.028], [0.418, 8.51, 11.551], [2.477, 4.132, 6.589], [10.492, 2.224, 7.764], [2.317, 0.389, 12.299], [6.386, 8.765, 10.622], [0.516, 0.302, 9.745], [4.556, 3.27, 12.357], [5.664, 2.043, 7.382], [4.088, 3.887, 6.441], [4.992, 8.235, 8.441], [10.326, 9.463, 10.373], [6.736, 4.058, 6.021], [1.033, 5.888, 10.364], [9.41, 3.754, 5.838], [3.549, 0.46, 22.791], [3.271, 0.356, 20.538], [2.137, 5.717, 23.276], [1.964, 4.061, 19.192], [5.428, 5.496, 17.787], [8.758, 2.218, 24.756], [8.76, 9.214, 24.757], [10.095, 5.848, 20.152], [1.022, 0.468, 22.991], [6.273, 3.969, 22.991], [0.7, 9.218, 24.803], [8.917, 7.74, 20.648], [10.054, 0.467, 24.383], [2.441, 6.97, 18.848], [10.18, 4.014, 17.91], [2.138, 9.217, 23.276], [2.493, 2.23, 21.205], [8.759, 5.719, 24.758], [1.928, 9.174, 17.33], [6.297, 2.092, 19.416], [5.082, 1.036, 20.419], [7.056, 0.158, 15.378], [5.5, 8.2, 17.34], [9.18, 9.215, 16.842], [3.228, 7.549, 20.624], [8.354, 0.964, 13.564], [8.801, 7.462, 22.798], [3.508, 9.215, 24.749], [8.802, 0.462, 22.8], [0.699, 2.218, 24.804], [8.266, 0.659, 16.856], [7.807, 0.685, 18.895], [0.498, 10.112, 16.086], [6.274, 0.47, 22.99], [3.548, 3.964, 22.793], [1.02, 3.967, 22.988], [4.801, 7.467, 24.378], [7.51, 5.717, 21.02], [7.389, 9.218, 23.284], [2.136, 2.218, 23.276], [2.248, 9.198, 21.239], [5.947, 2.217, 24.804], [0.1, 6.627, 17.0], [5.176, 3.843, 19.982], [9.553, 0.618, 15.066], [4.801, 0.466, 24.376], [10.054, 3.966, 24.382], [1.135, 2.282, 18.299], [4.235, 9.521, 15.264], [1.023, 7.466, 22.99], [6.274, 7.469, 22.993], [3.308, 3.95, 20.693], [4.801, 3.967, 24.377], [5.948, 5.717, 24.805], [7.66, 2.199, 21.121], [8.718, 7.301, 16.951], [7.666, 9.218, 21.179], [7.388, 2.218, 23.283], [3.506, 2.215, 24.746], [3.508, 5.718, 24.748], [0.701, 5.716, 24.802], [10.053, 7.466, 24.382], [7.471, 7.408, 15.368], [0.886, 5.691, 18.642], [3.55, 7.463, 22.791], [10.022, 9.262, 20.207], [5.026, 6.683, 20.416], [8.798, 3.966, 22.8], [7.388, 5.718, 23.285], [5.948, 9.219, 24.804], [8.955, 0.453, 20.588], [8.003, 7.268, 18.837], [10.352, 0.951, 17.487], [4.412, 1.687, 14.412], [5.047, 9.872, 12.652], [9.81, 4.158, 12.294], [6.652, 5.612, 14.71], [6.363, 5.679, 19.336], [5.468, 7.118, 13.584], [4.187, 2.638, 16.305], [1.955, 0.553, 15.16], [2.417, 0.944, 18.906], [1.828, 4.924, 15.045], [2.298, 2.819, 16.844], [3.181, 10.262, 13.743], [0.988, 8.531, 14.768], [1.825, 3.342, 12.445], [3.707, 8.548, 17.427], [7.783, 3.864, 18.872], [8.085, 5.252, 16.639], [10.195, 2.073, 20.152], [5.381, 3.962, 14.888], [1.651, 6.678, 14.704], [3.425, 5.543, 12.818], [2.427, 5.709, 21.196], [4.012, 9.123, 19.473], [9.17, 3.831, 20.666], [6.232, 8.913, 14.613]]}, "structure_after_r2SCAN": {"cell_angstrom": [10.5, 10.5, 30.0], "elements": "O O O Si O O Si O O Si Si Si O O Si Si O Si O Si O Si Si Si O O Si O Si O O O Si Si O O Si O O Si O O Si O O O O O O O O O O Si O Si Si O O Si O O O O O O O O Si O O O O Hf Hf O O O O O O O O Hf Hf O O Hf O O O Hf O O O O Hf Hf O O O O Hf O Hf O O O Hf O Hf Hf O O O O O Hf Hf Hf O O O Hf Hf O O Hf O Hf O O O Hf O Hf O O O O Hf O Hf O O O O O In U O In O O O O U O O U O O O O U O O O In In", "tags": "01101111001111000100001000001101110101111011110100001100111001111000101021211221222121121211111111222211122221221211122112212211122222112112221111111111111111111111111111", "positions_angstrom": [[9.99, 1.163, 5.392], [6.975, 2.341, 13.318], [7.916, 4.273, 10.481], [6.334, 0.602, 7.182], [10.341, 8.265, 9.293], [7.519, 5.184, 12.96], [8.572, 5.029, 11.8], [0.659, 6.39, 12.929], [8.33, 4.993, 7.885], [7.31, 4.896, 9.149], [10.384, 1.768, 9.295], [5.634, 7.566, 9.83], [8.807, 9.89, 10.499], [0.525, 2.864, 10.283], [10.016, 8.405, 7.773], [2.273, 7.023, 7.002], [2.165, 5.665, 6.104], [8.803, 4.084, 17.327], [5.89, 4.426, 8.468], [10.462, 2.546, 6.181], [2.137, 4.033, 8.173], [7.879, 7.685, 5.959], [6.486, 9.828, 11.766], [8.198, 4.75, 6.268], [9.816, 9.944, 7.272], [5.176, 10.099, 6.63], [4.969, 8.501, 6.852], [7.59, 0.715, 6.164], [0.36, 2.952, 11.914], [6.735, 6.418, 9.558], [8.616, 7.689, 7.396], [7.66, 9.669, 12.906], [3.239, 4.159, 12.005], [0.246, 6.844, 11.43], [2.608, 6.528, 8.527], [9.173, 6.466, 11.283], [9.007, 10.452, 5.947], [6.8, 0.775, 11.058], [3.224, 4.517, 10.424], [7.832, 0.504, 9.826], [3.055, 8.047, 13.186], [3.49, 7.952, 6.408], [5.476, 2.856, 13.608], [8.472, 2.833, 16.424], [8.76, 1.757, 9.494], [6.108, 1.868, 17.451], [8.546, 9.016, 5.195], [10.072, 1.615, 12.432], [6.987, 0.029, 8.547], [0.841, 7.789, 7.051], [8.214, 6.169, 5.425], [1.482, 3.083, 5.82], [4.531, 7.149, 10.997], [4.179, 7.017, 12.602], [6.249, 7.796, 6.114], [5.566, 3.624, 7.069], [2.195, 5.202, 9.378], [3.135, 7.096, 16.087], [0.453, 8.517, 11.54], [2.477, 4.132, 6.589], [10.492, 2.224, 7.764], [2.62, 0.453, 12.134], [6.426, 8.754, 10.602], [0.542, 0.316, 9.742], [4.61, 3.332, 12.318], [5.664, 2.043, 7.382], [4.088, 3.887, 6.441], [4.992, 8.235, 8.441], [10.361, 9.468, 10.362], [6.736, 4.058, 6.021], [1.036, 5.88, 10.35], [9.41, 3.754, 5.838], [3.644, 0.652, 22.719], [3.408, 0.507, 20.499], [2.232, 5.909, 23.204], [2.164, 4.253, 19.069], [5.64, 5.256, 17.614], [8.852, 2.41, 24.684], [8.854, 9.406, 24.685], [10.113, 5.956, 20.105], [1.117, 0.659, 22.919], [6.368, 4.16, 22.919], [0.795, 9.41, 24.731], [8.912, 7.886, 20.573], [10.148, 0.658, 24.311], [2.404, 7.223, 18.817], [10.361, 4.153, 17.835], [2.233, 9.408, 23.204], [2.732, 2.46, 21.111], [8.853, 5.91, 24.686], [1.981, 9.42, 17.205], [6.5, 2.135, 19.415], [5.272, 1.005, 20.278], [7.014, 0.237, 15.316], [5.387, 7.932, 17.454], [9.165, 9.448, 16.829], [3.271, 7.699, 20.577], [8.418, 1.013, 13.423], [8.896, 7.653, 22.727], [3.603, 9.406, 24.677], [8.896, 0.654, 22.728], [0.794, 2.41, 24.732], [8.159, 0.894, 16.769], [8.055, 0.816, 18.879], [0.463, 10.303, 16.016], [6.369, 0.661, 22.919], [3.643, 4.156, 22.721], [1.115, 4.159, 22.916], [4.896, 7.659, 24.306], [7.463, 5.958, 20.908], [7.484, 9.41, 23.212], [2.231, 2.41, 23.204], [2.325, 9.385, 21.177], [6.042, 2.409, 24.732], [0.148, 6.803, 17.021], [5.345, 3.84, 19.848], [9.492, 0.787, 15.014], [4.896, 0.658, 24.304], [10.148, 4.158, 24.31], [1.363, 2.427, 18.19], [4.249, 9.607, 15.321], [1.118, 7.658, 22.918], [6.369, 7.66, 22.921], [3.486, 4.223, 20.6], [4.896, 4.158, 24.305], [6.043, 5.908, 24.733], [7.798, 2.36, 21.06], [8.78, 7.519, 16.918], [7.754, 9.403, 21.113], [7.483, 2.41, 23.211], [3.601, 2.407, 24.675], [3.603, 5.91, 24.676], [0.796, 5.908, 24.731], [10.148, 7.658, 24.31], [7.5, 7.53, 15.372], [0.952, 5.831, 18.635], [3.645, 7.654, 22.72], [10.119, 9.335, 20.137], [4.808, 6.362, 20.246], [8.893, 4.157, 22.728], [7.483, 5.91, 23.213], [6.042, 9.411, 24.732], [9.18, 0.575, 20.53], [7.999, 7.425, 18.763], [10.521, 1.194, 17.37], [4.553, 1.717, 14.353], [5.173, 9.846, 12.693], [9.828, 4.13, 12.282], [6.728, 5.698, 14.722], [6.43, 5.728, 19.18], [5.467, 7.139, 13.623], [4.586, 2.617, 16.296], [1.845, 0.634, 14.851], [2.507, 1.015, 18.891], [1.708, 5.017, 15.094], [2.688, 2.78, 16.819], [3.275, 10.344, 13.683], [0.784, 8.561, 14.796], [1.871, 3.366, 12.429], [3.679, 8.61, 17.383], [7.97, 4.001, 18.817], [8.232, 5.432, 16.624], [10.392, 2.202, 20.133], [5.525, 3.985, 14.844], [1.536, 6.764, 14.756], [3.432, 5.566, 12.829], [2.377, 5.883, 21.131], [4.124, 9.178, 19.451], [9.337, 3.945, 20.606], [6.242, 8.978, 14.572]]}, "run_times": ["melt and quench of 2 cells with the learned potential PET-MAD, 64 runs (170 atoms): 2,720 to 5,560 s each on 4 vCPUs (AMD EPYC, Intel Xeon).", "r²SCAN relaxation, 128 runs (170 atoms): 458 to 3,159 s each on 16 vCPUs (AMD EPYC, Intel Xeon).", "HSE06 single point, 4 runs (170 atoms): 828 to 1,350 s each on 16 vCPUs (AMD EPYC, Intel Xeon)."]}